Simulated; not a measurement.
{"fragment": "RhF5", "formula": "RhF5", "covered_by": "F*, 12 in the cell, or 7.6 a nm²", "face": "MnP-type RhSi(011)", "about": "Part of a network of reactions for the thermal atomic layer deposition of RhSi on itself. The slab was cut from the crystal at rev-vdW-DF2's lattice (a = 5.570, b = 3.107, c = 6.393 Å), and is 7.0 Å thick, with its lowest 50% of atoms held and Si outermost. In rev-vdW-DF2 it had the lowest surface energy of 38 endings of 9 low-index faces that aren't polar, each in its smallest cell, at chemical potentials midway between those of the film's equilibria with its two neighbouring solids. In rev-vdW-DF2's tests of this slab with Cl, CO and an adatom, a finer k-mesh than the energies' moved an energy of adsorption by up to 0.02 eV (1.2%), and more held layers by 0.05 eV (3.8%), where the percentages are of those energies' mean size. The film is taken to be this form of the crystal, though it may grow in another, or be amorphous.", "method": "Plane-wave PAW DFT in our DFT code. rev-vdW-DF2 made the structures and vibrations, from starts that learned potentials proposed, and r²SCAN+rVV10, optB88-vdW and RPBE are single points on those structures. optB88-vdW is close kin to rev-vdW-DF2, so their agreement shows little. RPBE has no dispersion, so it binds large fragments too weakly, to the slab and to each other. A star marks what is adsorbed. Energies are electronic, with no zero-point energy unless they say so. PET-MAD ran with D3 dispersion. The slab is Rh48Si48, with its lowest 48 atoms held, in a cell of 1.58 nm² by 25 Å, with a dipole correction. Its k-mesh is 2×2 shifted for structures and 2×2 shifted for energies, which are extrapolated from a Gaussian smearing of 0.2 eV. Each energy had a search for lower electronic states. rev-vdW-DF2's also tested for a magnet, and the other methods have spin only where it found one. In a bond or a structure the slab's atoms are marked (s) and the layer's (l), and z is from the slab's highest atom under the layer alone. Atoms count as bonded within 1.22 times the sum of their covalent radii plus 0.1 Å, and hollows of different stacking aren't told apart. Wavenumbers are with the slab held still, so by the reduced mass the stretch of a bond to one of its atoms is too low, by up to about half where that atom is much the lighter. The layer is held still too, so the stretch of a heavy atom's bond to one of its light atoms can be several times too low. The layer's copies are spectators, and whatever the equation names is added to them. Every structure has that same count, which stay whole on the slab but are arranged anew, and its energy is taken against the layer alone, as its own search arranged it, which needn't be the lowest way. What is added can squeeze the spectators into the rest of a small cell, which can cost more than on a wide face at this coverage. Only a metal atom that is added, bare or in a complex, may bond to spectators, and not if one of its ligands is their like. Any other bond to one counts as another species, and so as another step. Whether such a layer would form, or last at a process's temperature, isn't tested here.", "the_layer_alone_in_rev-vdW-DF2": {"copies_by_their_bonds": {"F to 1 Si": 10, "F to 1 Rh and 1 Si": 2}, "it_rebuilds_the_face": "It moves atoms of the slab by up to about 0.9 Å."}, "known_errors": ["Against 9 binding energies of H, O and small molecules on Ru, Rh and Ir, derived from measurements, the mean absolute error was 0.33 eV (29% of the mean size) in rev-vdW-DF2, 0.49 (43%) in r²SCAN+rVV10, 0.33 (29%) in optB88-vdW and 0.29 (25%) in RPBE. In rev-vdW-DF2, all of them were too strong. RPBE's error is mostly that of NH₃ and two alkanes, which it binds too weakly or not at all. In rev-vdW-DF2, 7 differences between them of over 0.2 eV (0.61 on average) were 25% off, and 100% had the right sign. So rev-vdW-DF2 missed our pass mark (0.2 eV and 25%, with differences under 50% off and 85% right in sign). Trends between faces are barely tested. No measured case had a halogen, a precursor or a large ligand, or was on Mo or a compound.", "In all 26 whole reactions that were checked against tabulated enthalpies (of metal halides, carbonyls and RuO₄), all four methods put the way from the gaseous precursor to the film too far uphill, by a mean 1.6 to 1.9 eV a molecule (47% to 57% of the mean size). Their spread doesn't show this error, and how it's shared among the steps is unknown.", "That check is of clean faces. Among spectators only two values were checked, water's binding among O on Ru and CO's barrier to burning among O on Rh (with 0.44 of a layer, against the measured 0.5), and the mean absolute error was 0.18 eV (20% of the mean size) in rev-vdW-DF2, 0.33 (37%) in r²SCAN+rVV10, 0.18 (21%) in optB88-vdW and 0.27 (30%) in RPBE. These are too few for a pass.", "A lower arrangement may exist. A fragment that is no step's reactant has seldom had such a start.", "Of 161 random states and tops on covered faces, a search twice as long from another seed found one lower by over 0.1 eV for 29 (18%), by 1.12 eV at most, and only a higher one for 25. It found one for 1 of the 2 that had none.", "In 14 random cases with no spin in the narrower cells, VASP's r²SCAN+rVV10 gave the saddles' heights over their two ends within 0.008 eV of this program's on average (1.0% of their mean size), and 0.04 eV at worst."], "search": "The learned potential PET-MAD relaxed 120 starts, and then 96 changes to the lowest. Some were set aside, as one of the slab's atoms left its site (22 starts); it broke up (17 starts); it bonded to a spectator (15 starts). Another learned potential relaxed the lowest again. DFT relaxed 6 of the proposed structures. The given state is from one that was taken from the path of a step.", "reaction": "RhF5(g) → RhF5*", "its_energy_eV": {"covered": {"rev-vdW-DF2": -3.95, "r²SCAN+rVV10": -4.62, "optB88-vdW": -4.45, "RPBE": -2.61, "range": "2.01 eV, 51% of their mean size (0.67 eV without RPBE)", "signs": "agree"}, "clean": {"rev-vdW-DF2": -6.74, "r²SCAN+rVV10": -7.4, "optB88-vdW": -6.97, "RPBE": -5.47}}, "rise_from_the_clean_face_eV": {"rev-vdW-DF2": 2.79, "r²SCAN+rVV10": 2.78, "optB88-vdW": 2.52, "RPBE": 2.86, "range": "0.34 eV, 12% of their mean size (0.27 eV without RPBE)", "signs": "agree"}, "in_rev-vdW-DF2": {"bonded": "Rh to 1 Rh and 2 Si; F to 1 Rh; F to 1 Si (×2)", "bonded_on_the_clean_face": "Rh to 1 Rh and 2 Si; F to 1 Si (×2); F to 1 Rh", "bonds_to_the_slab_Å": {"Rh1–Si(s)": [2.67, 3.02], "Rh1–Rh(s)": [2.7], "F2–Rh(s)": [2.25], "F4–Si(s)": [1.7], "F5–Si(s)": [1.68]}, "own_bonds_Å": {"Rh1–F2": 1.94, "Rh1–F3": 1.94, "Rh1–F4": 2.12, "Rh1–F5": 2.21, "Rh1–F6": 1.92}, "bader_charge_e": -1.91, "bader_charges_e": {"Rh1": 1.3, "F2": -0.56, "F3": -0.56, "F4": -0.77, "F5": -0.8, "F6": -0.51}, "work_function_eV": {"the_layer_alone": 6.7, "with_it": 7.28}, "to_the_nearest_spectators_Å": ["F2–F(l) 2.67", "F4–F(l) 2.69", "F3–F(l) 2.76"], "structure_Å": "Rh1 0.00 0.00 1.08; F2 -1.93 0.05 0.88; F3 0.26 1.91 0.81; F4 2.11 0.00 1.27; F5 -0.18 -2.20 1.19; F6 -0.16 0.09 2.99; Rh(s) 0.14 -0.40 -1.59; Si(s) 2.21 0.03 -0.43; Si(s) -0.07 -2.61 -0.44; Rh(s) -2.44 0.79 -1.19; F(l) -4.58 -0.09 0.56; F(l) 4.43 -1.37 1.19; F(l) -2.14 3.19 1.22"}, "doubts": ["Some of these results are doubtful; see the notes after them."], "notes_on_the_results": {"doubts": ["RhF5*, with the layer, moves an atom of the slab by about 1.75 Å, so it doesn't simply lie on the face as that was cut.", "In rev-vdW-DF2 2 of 6 starts of RhF5* didn't stay as they were. The lowest of those became RhF3* + 2 F*, 2.05 eV below the given state, which may be short-lived."]}, "run_times": ["a search for a fragment's layers with the learned potential PET-MAD (128 atoms): 7,575 s on 16 vCPUs (AMD EPYC).", "anneals by molecular dynamics, and relaxations with a learned potential, and not DFT (108 atoms): 127 s on one shared H100.", "relaxations with a learned potential, and not DFT, 2 runs (108 to 114 atoms): 1 to 2 s each on one shared H100.", "rev-vdW-DF2 relaxation of a slab in our DFT code, 11 runs (108 to 114 atoms): 117 to 1,220 s each on 16 vCPUs (AMD EPYC, Intel Xeon).", "rev-vdW-DF2 single point on a slab in our DFT code, with a search for lower electronic states, 5 runs (108 to 114 atoms): 99 to 459 s each on 16 vCPUs (AMD EPYC, Intel Xeon).", "a search for a fragment's poses with the learned potential PET-MAD (102 atoms): 658 s on 16 vCPUs (AMD EPYC).", "a search for a fragment's poses among spectators with the learned potential PET-MAD (114 atoms): 2,111 s on 16 vCPUs (Intel Xeon).", "r²SCAN+rVV10 single point on a slab in our DFT code, with a search for lower electronic states, 2 runs (108 to 114 atoms): 170 to 568 s each on 16 vCPUs (AMD EPYC, Intel Xeon).", "optB88-vdW single point on a slab in our DFT code, with a search for lower electronic states, 2 runs (108 to 114 atoms): 47 to 111 s each on 16 vCPUs (AMD EPYC, Intel Xeon).", "RPBE single point on a slab in our DFT code, with a search for lower electronic states, 2 runs (108 to 114 atoms): 45 to 84 s each on 16 vCPUs (Intel Xeon).", "rev-vdW-DF2 force constants of an adsorbate by finite differences in our DFT code (114 atoms): 981 s on 16 vCPUs (Intel Xeon)."]}